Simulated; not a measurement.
{"formula": "Sr4Bi2O9", "space_group": "P2_1/c", "property": "electric field gradients and quadrupole couplings", "method": {"name": "r²SCAN", "program": "dft", "known_error": "In our tests on 74 crystals, 83 quadrupole couplings of various elements lay typically 10% from the measured ones, and within 25% four times in five, though small ones can be far off."}, "notes": ["The gradients are for atoms at rest. Vzz is the tensor's principal value of largest size. A coupling is the size of eQVzz/h, for the isotope's tabulated quadrupole moment Q (Stone, IAEA, INDC(NDS)-0833, 2021, and for Bi arXiv:2503.19488). A site's number counts its element's sites in the structure's order. The gradients are calculated with harder PAW data than usual, which can change the gradients at elements other than Bi by about a tenth.", "Spin–orbit coupling is left out, which can move the gradients at and beside Bi. In our tests it moved some heavy elements' by next to nothing, and Bi's in Bi₂Se₃ by over half.", "The remaining notes are on the crystal's structure and ground state.", "The gap in r²SCAN is typically 20 to 30% too narrow, by our tests."], "caution": "Some of these results are doubtful; see the notes after them.", "structure": {"cell": {"a": 8.45, "b": 6.124, "c": 19.716, "beta": 114.96}, "sites": [["Sr", "4e", 0.0718, 0.0525, 0.8293], ["Sr", "4e", 0.1592, 0.001, 0.6673], ["Sr", "4e", 0.2499, 0.5528, 0.0097], ["Sr", "4e", 0.4177, 0.0477, 0.1667], ["Bi", "2a", 0, 0, 0], ["Bi", "2b", 0.5, 0, 0], ["Bi", "4e", 0.3303, 0.5069, 0.8376], ["O", "4e", 0.0912, 0.2107, 0.5548], ["O", "4e", 0.143, 0.6637, 0.5986], ["O", "4e", 0.1518, 0.0513, 0.3792], ["O", "4e", 0.194, 0.1896, 0.2462], ["O", "4e", 0.2166, 0.7133, 0.2788], ["O", "4e", 0.2256, 0.5388, 0.4666], ["O", "4e", 0.4623, 0.0336, 0.6907], ["O", "4e", 0.4697, 0.2046, 0.9065], ["O", "4e", 0.4967, 0.7176, 0.9353]], "relaxed_in": "r²SCAN", "starting_structure": "a guess, made by putting other elements into another crystal's structure, and relaxing or resizing it with learned potentials"}, "values": {"sites": {"Sr1": {"Vzz_1e21_V_per_m2": -5.73, "asymmetry": 0.34, "isotope": "87Sr", "quadrupole_coupling_size_MHz": 42.3, "highest_NQR_line_MHz": 6.98}, "Sr2": {"Vzz_1e21_V_per_m2": -2.24, "asymmetry": 0.44, "isotope": "87Sr", "quadrupole_coupling_size_MHz": 16.5, "highest_NQR_line_MHz": 2.71}, "Sr3": {"Vzz_1e21_V_per_m2": -3.21, "asymmetry": 0.98, "isotope": "87Sr", "quadrupole_coupling_size_MHz": 23.7, "highest_NQR_line_MHz": 3.62}, "Sr4": {"Vzz_1e21_V_per_m2": -6.42, "asymmetry": 0.88, "isotope": "87Sr", "quadrupole_coupling_size_MHz": 47.4, "highest_NQR_line_MHz": 7.38}, "Bi1": {"Vzz_1e21_V_per_m2": 62.6, "asymmetry": 0.08, "Vzz_axis": "towards a neighbouring O", "isotope": "209Bi", "quadrupole_coupling_size_MHz": 639, "highest_NQR_line_MHz": 106}, "Bi2": {"Vzz_1e21_V_per_m2": -6.41, "asymmetry": 0.35, "Vzz_axis": "at 41° to its shortest bond (to O)", "isotope": "209Bi", "quadrupole_coupling_size_MHz": 65.4, "highest_NQR_line_MHz": 10.8}, "Bi3": {"Vzz_1e21_V_per_m2": -27.8, "asymmetry": 0.37, "Vzz_axis": "towards a neighbouring O", "isotope": "209Bi", "quadrupole_coupling_size_MHz": 284, "highest_NQR_line_MHz": 46.8}, "O1": {"Vzz_1e21_V_per_m2": 10.9, "asymmetry": 0.19, "isotope": "17O", "quadrupole_coupling_size_MHz": 6.77, "highest_NQR_line_MHz": 2.02}, "O2": {"Vzz_1e21_V_per_m2": 10.7, "asymmetry": 0.27, "isotope": "17O", "quadrupole_coupling_size_MHz": 6.62, "highest_NQR_line_MHz": 1.96}, "O3": {"Vzz_1e21_V_per_m2": 12.3, "asymmetry": 0.08, "isotope": "17O", "quadrupole_coupling_size_MHz": 7.64, "highest_NQR_line_MHz": 2.29}, "O4": {"Vzz_1e21_V_per_m2": 8.84, "asymmetry": 0.14, "isotope": "17O", "quadrupole_coupling_size_MHz": 5.47, "highest_NQR_line_MHz": 1.64}, "O5": {"Vzz_1e21_V_per_m2": 9.04, "asymmetry": 0.23, "isotope": "17O", "quadrupole_coupling_size_MHz": 5.59, "highest_NQR_line_MHz": 1.66}, "O6": {"Vzz_1e21_V_per_m2": 12.7, "asymmetry": 0.25, "isotope": "17O", "quadrupole_coupling_size_MHz": 7.87, "highest_NQR_line_MHz": 2.33}, "O7": {"Vzz_1e21_V_per_m2": 11.5, "asymmetry": 0.03, "isotope": "17O", "quadrupole_coupling_size_MHz": 7.12, "highest_NQR_line_MHz": 2.14}, "O8": {"Vzz_1e21_V_per_m2": 12.6, "asymmetry": 0.17, "isotope": "17O", "quadrupole_coupling_size_MHz": 7.8, "highest_NQR_line_MHz": 2.33}, "O9": {"Vzz_1e21_V_per_m2": 12.7, "asymmetry": 0.15, "isotope": "17O", "quadrupole_coupling_size_MHz": 7.87, "highest_NQR_line_MHz": 2.35}}}, "ground_state": {"method": "r²SCAN", "program": "dft", "energy_above_hull_meV_per_atom": 0, "magnetic_order": "none"}, "notes_on_the_results": {"notes": ["By Löwdin's projections, Bi1's p orbital along the axis of Vzz holds 0.55 electrons, and the two across it 0.57 each on average; Bi2's p orbital along the axis of Vzz holds 0.57 electrons, and the two across it 0.55 each on average; Bi3's p orbital along the axis of Vzz holds 0.57 electrons, and the two across it 0.57 each on average. These counts move charge from anions to cations, so they compare only between sites with like neighbours, and to about 0.03 electron. In our tests an imbalance of under 0.2 electron followed the gradient poorly.", "Where the asymmetry is near 1, Vzz's sign and axis say little."]}, "run_times": {"this_property": ["r²SCAN single point with electric field gradients (60 atoms, 50 k-points, 800 eV cutoff): 1.8 min on 16 vCPUs (AMD EPYC).", "r²SCAN single point (60 atoms, 50 k-points): 67 s on 16 vCPUs (AMD EPYC).", "Together these used 47 vCPU-minutes."]}}